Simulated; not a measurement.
{"formula": "Mn3Sb(PO4)4", "space_group": "Pm", "property": "altermagnetism and spin splitting", "method": {"name": "r²SCAN+U (U = 1.7 eV on Mn)", "program": "dft", "known_error": "Its classing of a given order agreed with a second analysis for all 137 antiferromagnets in our tests, so it is as sure as the calculated order and structure."}, "notes": ["The values leave out spin–orbit coupling.", "The remaining notes are on the crystal's structure and ground state.", "In our tests on oxides of divalent Mn or Ni, the gap in r²SCAN with a U was mostly too narrow, by up to 1.8 eV.", "r²SCAN+U can choose the wrong magnetic order, or give one to a crystal that really has none."], "caution": "The crystal's structure or ground state is in some doubt; see the notes after the results.", "values": {"is_altermagnet": false, "largest_spin_moment_within_a_sphere_μB": 4.2}, "structure": {"cell": {"a": 4.871, "b": 5.96, "c": 9.88, "beta": 89.39}, "sites": [["Mn", "1a", 0, 0, 0], ["Mn", "1a", 0.3376, 0, 0.5055], ["Mn", "1b", 0.5001, 0.5, 0.949], ["Sb", "1b", 0.8454, 0.5, 0.4316], ["P", "1a", 0.5473, 0, 0.821], ["P", "1a", 0.8225, 0, 0.3007], ["P", "1b", 0.0312, 0.5, 0.1299], ["P", "1b", 0.2633, 0.5, 0.6246], ["O", "1a", 0.1217, 0, 0.33], ["O", "1a", 0.2339, 0, 0.8508], ["O", "1a", 0.573, 0, 0.667], ["O", "1a", 0.749, 0, 0.1534], ["O", "1b", 0.1175, 0.5, 0.2881], ["O", "1b", 0.2457, 0.5, 0.7726], ["O", "1b", 0.5686, 0.5, 0.5759], ["O", "1b", 0.7239, 0.5, 0.1318], ["O", "2c", 0.1699, 0.2953, 0.0642], ["O", "2c", 0.1032, 0.305, 0.5496], ["O", "2c", 0.6935, 0.2021, 0.8861], ["O", "2c", 0.6721, 0.2058, 0.3765]], "relaxed_in": "r²SCAN+U (U = 1.7 eV on Mn)", "starting_structure": "a calculated one from the Materials Project"}, "ground_state": {"method": "r²SCAN+U", "program": "dft", "energy_above_hull_meV_per_atom": 77, "magnetic_order": "antiferromagnetic"}, "notes_on_the_results": {"notes": ["In the calculated order, spins are opposed in half of the Mn1–Mn3 pairs at 3.88 Å and in all of the Mn1–Mn1 pairs at 4.87 Å. An element's sites are numbered as they come in the structure. The real crystal's pattern can be another.", "It isn't an altermagnet, since a translation takes one spin's atoms to the other's, which makes the two spins' bands the same at every k-point. None of the orders that were searched is one.", "The remaining notes are on the crystal's structure and ground state.", "The crystal's relaxation moved far from the starting structure."]}}